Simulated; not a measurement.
{"formula": "K6CoSe4", "space_group": "P6_3mc", "property": "piezoelectric response", "method": {"name": "r²SCAN+rVV10, from the Berry phases and stresses of strained cells, the Born charges and the vibrations at Γ, at 0 K, with those charges from Berry phases, and with the electronic permittivity in HSE06, in its magnetic order", "program": "dft", "known_error": "In our tests of r²SCAN on three crystals like wurtzite, d₃₃ was 2 to 20% from the measured one, and a soft crystal's coefficients, or those whose electrons' and atoms' parts largely cancel, can be much further off; none of those tests was on a magnet."}, "notes": ["Perturbation theory here doesn't take r²SCAN with spin, so the electronic permittivity, on which k² and g rest in part, is HSE06's. In our tests HSE06's electronic permittivity was 5% below the measured one in MnO, and 7 to 25% below PBEsol+U's in four oxides.", "The coefficients are the independent ones of one domain, in Voigt's notation, with x along a and y in the plane of a and b. e is for a held strain, and d for a free crystal. Both change sign in the inverted crystal.", "The remaining notes are on the crystal's structure and ground state.", "Without a U, the gap in r²SCAN+rVV10 of a compound with moments on an open d shell can be several times too narrow.", "r²SCAN+rVV10 can choose the wrong magnetic order, or give one to a crystal that really has none."], "structure": {"cell": {"a": 10.106, "c": 7.803}, "sites": [["K", "6c", 0.147, 0.853, 0], ["K", "6c", 0.4736, 0.5264, 0.3174], ["Co", "2b", "1/3", "2/3", 0.7021], ["Se", "2b", "1/3", "2/3", 0.0201], ["Se", "6c", 0.198, 0.802, 0.6028]], "relaxed_in": "r²SCAN+rVV10", "starting_structure": "a calculated one from the Materials Project"}, "values": {"largest_longitudinal_e_C_per_m2": 0.41, "largest_longitudinal_d_pC_per_N": 26.5, "largest_shear_d_pC_per_N": 29.0, "size_of_hydrostatic_d_pC_per_N": 6.0, "largest_longitudinal_g_mV_m_per_N": 355, "largest_thickness_coupling_k2_percent": 9.0, "largest_shear_thickness_coupling_k2_percent": 10.5, "largest_clamped_film_e31f_C_per_m2": 0.4, "largest_harvesting_figure_GPa": 2.4, "e_C_per_m2": {"e15": 0.04, "e31": 0.16, "e33": -0.41}, "d_pC_per_N": {"d15": 3.6, "d31": 10.2, "d33": -26.5}, "elastic_constants_GPa": {"C11": 41.8, "C12": 16.8, "C13": 16.7, "C33": 28.5, "C44": 12.3}}, "ground_state": {"method": "r²SCAN+rVV10", "program": "dft", "energy_above_hull_meV_per_atom": 0, "magnetic_order": "antiferromagnetic"}, "notes_on_the_results": {"notes": ["The longitudinal e is largest in size along c, at −0.41 C/m². Of that, −0.14 comes from the electrons with the atoms held, and −0.27 from the atoms' shifts, to which the vibration at 93 cm⁻¹ (68% K, 16% Se and 16% Co, by kinetic energy) gives −0.26.", "A plate's most nearly longitudinal thickness vibration has a coupling k² of up to 9.0%, with the plate's normal along c. Along it, the static permittivity with the cell held is 6.8, and the stiffness against stretching is 29 GPa. A shear thickness vibration's k² is up to 10.5%, with the normal along any direction 33° from c. Its motion is along (x, y, z) = (0.76, 0.00, −0.65) if the normal lies between x and z, with an e of 0.25 C/m² in size and a stiffness at zero field of 9.1 GPa. The static permittivity along that normal is 6.7.", "In a film that its substrate holds in the plane, the transverse coefficient e₃₁,f, which is the charge on its faces for a stretch in the plane, is up to 0.40 C/m² in size, with the film's normal along c. With that normal, e₃₁,f is +0.40 C/m² for any stretch in the plane. Of the +0.40, +0.15 comes from the electrons with the atoms held, and +0.25 from the atoms' shifts, which follow the vibration at 93 cm⁻¹ (68% K, 16% Se and 16% Co, by kinetic energy). The harvesting figure e₃₁,f²/ε is up to 2.4 GPa, with the normal along c, where the film's relative permittivity is 7.5.", "In size, the largest longitudinal d is 26.5 pC/N, along c. The largest voltage coefficient g of a plate with electrodes on its faces, which is d over the free crystal's permittivity, both along its normal, is 355 mV m/N, along c. The largest shear coefficient of any cut is 29.0 pC/N in size, with the field along any direction 34° from c, and the shear in a plane that contains the field. The hydrostatic coefficient, which is the polarisation that an equal pressure on all sides gives, is 6.0 pC/N in size. For a field along the polar axis, in whichever sense gives the larger result, the least of the three principal strain coefficients is −10.2 pC/N.", "For comparison, the crystal was relaxed again and calculated wholly in PBEsol, with a U of 3.32 eV on Co, without dispersion forces. Its volume there is 0.2% smaller. Its gap on the k-mesh is then 1.78 eV. That gives a largest longitudinal e of 0.37 C/m² and d of 21.0 pC/N. That relaxation, and any run in PBEsol with phonons or Berry phases, count in this record's times, but not in its values."]}, "run_times": {"this_property": ["r²SCAN+rVV10 finite-difference Γ-point phonons with their ground state (22 atoms, 36 k-points, spin-polarised): 17 min on 16 vCPUs (AMD EPYC).", "r²SCAN+rVV10 single point with Berry-phase polarisation, 22 runs (22 atoms, spin-polarised): from 25 s (36 k-points) to 80 s (80 k-points) on 16 vCPUs (AMD EPYC), summing to 17 min.", "HSE06 single point (22 atoms, 12 k-points, spin-polarised): 88 s on 16 vCPUs (AMD EPYC).", "HSE06 DFPT permittivity and Born charges with their ground state (22 atoms, 12 k-points, further k-points of its own for the field's response, spin-polarised): 11 min on 32 vCPUs (AMD EPYC).", "PBEsol+U single point, 4 runs (22 atoms, spin-polarised): from 18 s (12 k-points, light settings) to 41 s (3×3×3 k-mesh) on 4 vCPUs (AMD EPYC), summing to 1.9 min.", "PBEsol+U single point (22 atoms, 80 k-points, spin-polarised): 25 s on 16 vCPUs (AMD EPYC).", "PBEsol+U search for the lowest filling of the orbitals, 2 runs (22 atoms, 2×2×2 k-mesh, spin-polarised, light settings): 28 to 67 s each on 4 vCPUs (AMD EPYC).", "PBEsol+U relaxation (22 atoms, 3×3×3 k-mesh, spin-polarised, 4 steps): 23 s on 16 vCPUs (AMD EPYC).", "PBEsol+U single point with band energies, 2 runs (22 atoms, 80 k-points, spin-polarised): 35 s (bands at 16 k-points) and 41 s (bands at 28 k-points) on 16 vCPUs (AMD EPYC).", "PBEsol+U DFPT Γ-point phonons, permittivity and Born charges with their ground state (22 atoms, 36 k-points, further k-points of its own for the field's response, spin-polarised): 7.0 min on 16 vCPUs (AMD EPYC).", "PBEsol+U single point with Berry-phase polarisation, 5 runs (22 atoms, 80 k-points, spin-polarised): 23 to 54 s each on 16 vCPUs (AMD EPYC), summing to 3.1 min.", "Together these used 19 vCPU-hours."]}}